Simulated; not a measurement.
{"material": "amorphous Tm₀.₇La₀.₃O₁.₅ on GaN", "family": "amorphous insulators on GaN and silicon carbide", "design": {"channel": "GaN", "host": "Tm", "guest": "La", "share": 0.3, "nitrogen": 0}, "what": "one periodic stack of amorphous Tm₀.₇La₀.₃O₁.₅ and GaN(0001), with two interfaces", "formula": "Ga120La12Tm28H18N120O69", "method": "Quenched from the melt with the learned potential PET-MAD, and partly relaxed in r²SCAN (our DFT code) with the channel's inner planes held. The barriers use this stack's line-up, HSE06 edges for the channel, and dielectric-dependent PBE0 edges for the vibrating glass. The channel is two mirrored halves, whose backs are capped with hydrogen and face each other across a gap.", "check_against_measurements": {"summary": "Barriers for holes were compared with 18 photoemission values from three groups, mostly of simple oxides on GaN. A change of insulator within one group's values was 0.63 eV off, against 1.03 eV for predicting no change, but among the metal oxides alone it was hardly better than predicting no change. Barriers for electrons failed the same check (1.6 eV off, no better than no change), and oxynitrides, the interface's own dipole and the other properties are unchecked.", "properties": {"barrier for holes": {"bar": "missed, with an error in a change of 0.63 eV, where 0.5 was allowed and predicting no change gives 1.03", "least_change_taken_as_resolved": "0.65 eV"}}, "failed": {"barrier for electrons": "an error in a change of 1.63 eV, against a bar of 0.50 and 1.60 for predicting no change"}}, "known_limit": "Against 12 measured cases on GaN and SiC, ten of this method's conduction edges were within about 0.8 eV, as often high as low. MgO's was about 3 eV too low, and that of an oxide of Al and Ti 1.5 eV too high. So a change in the barrier for electrons between insulators was no better than predicting none. Where our DFT code holds a lanthanide's 4f shell in the core, it uses pslibrary's PAW files with an added f projector. That projector was set by agreement with VASP, so a repeat in VASP isn't wholly independent.", "caveats": ["The learned potential treated Tm as Lu. DFT has Tm with its 4f shell in the core, so the edges leave out any 4f levels.", "By our own rule, a cell is partly crystallised if its cations' strongest Bragg peak is over half a perfect crystal's. Glassy ones have 0.15 to 0.4 of it, and some lie between.", "The hybrid's gaps of these glasses can miss those of real films by about 2 eV either way. Silica's is 9.9 eV against a measured 8.9 (Afanas'ev and Stesmans, 2000), and MgO's barriers on GaN are 2.3 eV for holes and 0.1 for electrons, against a measured 1.2 and 2.8 (Supardan and colleagues, 2019)."], "quench_ps": 13.8, "partly_crystallised": false, "strongest_bragg_peak_of_the_cations": 0.406, "barriers_ev": {"electrons": 1.271, "holes": 1.028}, "r2scan_gap_at_one_k_point_ev": 2.282, "largest_force_left_ev_angstrom": 0.064, "structure_from_learned_potential": {"lattice_angstrom": [[9.567, 5.524, 0.0], [-9.567, 5.524, 0.0], [0.0, 0.0, 45.768]], "sites_fractional": [["Ga", 0.9974, 0.5038, 0.613], ["Ga", 0.1627, 0.8325, 0.6037], ["Ga", 0.9942, 0.9937, 0.6112], ["Ga", 0.164, 0.3334, 0.6123], ["Ga", 0.3298, 0.6668, 0.6128], ["Ga", 0.3289, 0.1667, 0.6147], ["Ga", 0.4983, 0.5005, 0.615], ["Ga", 0.6653, 0.8338, 0.6137], ["Ga", 0.5017, 0.0019, 0.6137], ["Ga", 0.6672, 0.3331, 0.6159], ["Ga", 0.827, 0.663, 0.6141], ["Ga", 0.8383, 0.1667, 0.6135], ["N", 0.1657, 0.6667, 0.5976], ["N", 0.3326, 0.0011, 0.5997], ["N", 0.1631, 0.1647, 0.599], ["N", 0.3319, 0.5009, 0.5995], ["N", 0.4972, 0.8338, 0.5996], ["N", 0.4991, 0.332, 0.601], ["N", 0.6631, 0.6656, 0.5992], ["N", 0.8303, 0.9978, 0.5982], ["N", 0.6676, 0.1676, 0.6002], ["N", 0.8288, 0.498, 0.5995], ["N", 0.9938, 0.8266, 0.5974], ["N", 0.9995, 0.3378, 0.5989], ["Ga", 0.1666, 0.6643, 0.5548], ["Ga", 0.3359, 0.0027, 0.5556], ["Ga", 0.1666, 0.1667, 0.5563], ["Ga", 0.3338, 0.5, 0.5566], ["Ga", 0.5002, 0.8335, 0.5566], ["Ga", 0.5008, 0.3339, 0.5575], ["Ga", 0.6658, 0.6664, 0.5568], ["Ga", 0.8322, 0.9997, 0.5561], ["Ga", 0.6676, 0.1678, 0.5571], ["Ga", 0.8322, 0.4994, 0.5568], ["Ga", 0.9967, 0.8321, 0.5547], ["Ga", 0.9997, 0.3336, 0.5564], ["N", 0.0, 0.5, 0.5423], ["N", 0.1667, 0.8333, 0.5423], ["N", 0.0, 0.0, 0.5423], ["N", 0.1667, 0.3333, 0.5423], ["N", 0.3333, 0.6667, 0.5423], ["N", 0.3333, 0.1667, 0.5423], ["N", 0.5, 0.5, 0.5423], ["N", 0.6667, 0.8333, 0.5423], ["N", 0.5, 0.0, 0.5423], ["N", 0.6667, 0.3333, 0.5423], ["N", 0.8333, 0.6667, 0.5423], ["N", 0.8333, 0.1667, 0.5423], ["Ga", 0.0, 0.5, 0.4995], ["Ga", 0.1667, 0.8333, 0.4995], ["Ga", 0.0, 0.0, 0.4995], ["Ga", 0.1667, 0.3333, 0.4995], ["Ga", 0.3333, 0.6667, 0.4995], ["Ga", 0.3333, 0.1667, 0.4995], ["Ga", 0.5, 0.5, 0.4995], ["Ga", 0.6667, 0.8333, 0.4995], ["Ga", 0.5, 0.0, 0.4995], ["Ga", 0.6667, 0.3333, 0.4995], ["Ga", 0.8333, 0.6667, 0.4995], ["Ga", 0.8333, 0.1667, 0.4995], ["N", 0.1667, 0.6667, 0.4856], ["N", 0.3333, 1.0, 0.4856], ["N", 0.1667, 0.1667, 0.4856], ["N", 0.3333, 0.5, 0.4856], ["N", 0.5, 0.8333, 0.4856], ["N", 0.5, 0.3333, 0.4856], ["N", 0.6667, 0.6667, 0.4856], ["N", 0.8333, 1.0, 0.4856], ["N", 0.6667, 0.1667, 0.4856], ["N", 0.8333, 0.5, 0.4856], ["N", 0.0, 0.8333, 0.4856], ["N", 1.0, 0.3333, 0.4856], ["Ga", 0.1667, 0.6667, 0.4428], ["Ga", 0.3333, 1.0, 0.4428], ["Ga", 0.1667, 0.1667, 0.4428], ["Ga", 0.3333, 0.5, 0.4428], ["Ga", 0.5, 0.8333, 0.4428], ["Ga", 0.5, 0.3333, 0.4428], ["Ga", 0.6667, 0.6667, 0.4428], ["Ga", 0.8333, 1.0, 0.4428], ["Ga", 0.6667, 0.1667, 0.4428], ["Ga", 0.8333, 0.5, 0.4428], ["Ga", 0.0, 0.8333, 0.4428], ["Ga", 1.0, 0.3333, 0.4428], ["N", 0.0, 0.5, 0.4288], ["N", 0.1667, 0.8333, 0.4288], ["N", 0.0, 0.0, 0.4288], ["N", 0.1667, 0.3333, 0.4288], ["N", 0.3333, 0.6667, 0.4288], ["N", 0.3333, 0.1667, 0.4288], ["N", 0.5, 0.5, 0.4288], ["N", 0.6667, 0.8333, 0.4288], ["N", 0.5, 0.0, 0.4288], ["N", 0.6667, 0.3333, 0.4288], ["N", 0.8333, 0.6667, 0.4288], ["N", 0.8333, 0.1667, 0.4288], ["Ga", 0.0, 0.5, 0.3861], ["Ga", 0.1667, 0.8333, 0.3861], ["Ga", 0.0, 0.0, 0.3861], ["Ga", 0.1667, 0.3333, 0.3861], ["Ga", 0.3333, 0.6667, 0.3861], ["Ga", 0.3333, 0.1667, 0.3861], ["Ga", 0.5, 0.5, 0.3861], ["Ga", 0.6667, 0.8333, 0.3861], ["Ga", 0.5, 0.0, 0.3861], ["Ga", 0.6667, 0.3333, 0.3861], ["Ga", 0.8333, 0.6667, 0.3861], ["Ga", 0.8333, 0.1667, 0.3861], ["N", 0.1667, 0.6667, 0.3721], ["N", 0.3333, 1.0, 0.3721], ["N", 0.1667, 0.1667, 0.3721], ["N", 0.3333, 0.5, 0.3721], ["N", 0.5, 0.8333, 0.3721], ["N", 0.5, 0.3333, 0.3721], ["N", 0.6667, 0.6667, 0.3721], ["N", 0.8333, 1.0, 0.3721], ["N", 0.6667, 0.1667, 0.3721], ["N", 0.8333, 0.5, 0.3721], ["N", 0.0, 0.8333, 0.3721], ["N", 1.0, 0.3333, 0.3721], ["H", 0.3333, 1.0, 0.3498], ["H", 0.1667, 0.1667, 0.3498], ["H", 0.3333, 0.5, 0.3498], ["H", 0.5, 0.8333, 0.3498], ["H", 0.6667, 0.6667, 0.3498], ["H", 0.6667, 0.1667, 0.3498], ["H", 0.8333, 0.5, 0.3498], ["H", 0.0, 0.8333, 0.3498], ["H", 1.0, 0.3333, 0.3498], ["Ga", 0.003, 0.5024, 0.9998], ["Ga", 0.1719, 0.8344, 0.0014], ["Ga", 0.0014, 0.9945, 0.0007], ["Ga", 0.1648, 0.331, 0.0001], ["Ga", 0.3332, 0.6674, 0.9987], ["Ga", 0.3321, 0.1659, 0.0001], ["Ga", 0.4996, 0.4969, 0.0035], ["Ga", 0.6676, 0.836, 0.0004], ["Ga", 0.5016, 0.0005, 0.9992], ["Ga", 0.6657, 0.3342, 0.9996], ["Ga", 0.8319, 0.6643, 0.9986], ["Ga", 0.8379, 0.1672, 0.999], ["N", 0.1681, 0.6662, 0.0144], ["N", 0.3377, 0.0026, 0.0142], ["N", 0.1655, 0.1648, 0.0141], ["N", 0.3311, 0.4997, 0.0138], ["N", 0.4999, 0.8339, 0.0135], ["N", 0.5, 0.3295, 0.0152], ["N", 0.6684, 0.669, 0.0139], ["N", 0.8359, 0.0011, 0.0135], ["N", 0.6699, 0.1667, 0.0126], ["N", 0.8333, 0.4998, 0.0132], ["N", 0.9999, 0.8277, 0.0141], ["N", 0.9998, 0.3332, 0.0137], ["Ga", 0.167, 0.6663, 0.0568], ["Ga", 0.3344, 0.0007, 0.0568], ["Ga", 0.1668, 0.1666, 0.0568], ["Ga", 0.3323, 0.5002, 0.0567], ["Ga", 0.4996, 0.8333, 0.0564], ["Ga", 0.5001, 0.3321, 0.0573], ["Ga", 0.6679, 0.6677, 0.0568], ["Ga", 0.8339, 0.0006, 0.0566], ["Ga", 0.6672, 0.1666, 0.0561], ["Ga", 0.8334, 0.5003, 0.0563], ["Ga", 0.9997, 0.8321, 0.0567], ["Ga", 0.9998, 0.3332, 0.0566], ["N", 0.0, 0.5, 0.0707], ["N", 0.1667, 0.8333, 0.0707], ["N", 0.0, 0.0, 0.0707], ["N", 0.1667, 0.3333, 0.0707], ["N", 0.3333, 0.6667, 0.0707], ["N", 0.3333, 0.1667, 0.0707], ["N", 0.5, 0.5, 0.0707], ["N", 0.6667, 0.8333, 0.0707], ["N", 0.5, 0.0, 0.0707], ["N", 0.6667, 0.3333, 0.0707], ["N", 0.8333, 0.6667, 0.0707], ["N", 0.8333, 0.1667, 0.0707], ["Ga", 0.0, 0.5, 0.1135], ["Ga", 0.1667, 0.8333, 0.1135], ["Ga", 0.0, 0.0, 0.1135], ["Ga", 0.1667, 0.3333, 0.1135], ["Ga", 0.3333, 0.6667, 0.1135], ["Ga", 0.3333, 0.1667, 0.1135], ["Ga", 0.5, 0.5, 0.1135], ["Ga", 0.6667, 0.8333, 0.1135], ["Ga", 0.5, 0.0, 0.1135], ["Ga", 0.6667, 0.3333, 0.1135], ["Ga", 0.8333, 0.6667, 0.1135], ["Ga", 0.8333, 0.1667, 0.1135], ["N", 0.1667, 0.6667, 0.1275], ["N", 0.3333, 1.0, 0.1275], ["N", 0.1667, 0.1667, 0.1275], ["N", 0.3333, 0.5, 0.1275], ["N", 0.5, 0.8333, 0.1275], ["N", 0.5, 0.3333, 0.1275], ["N", 0.6667, 0.6667, 0.1275], ["N", 0.8333, 1.0, 0.1275], ["N", 0.6667, 0.1667, 0.1275], ["N", 0.8333, 0.5, 0.1275], ["N", 0.0, 0.8333, 0.1275], ["N", 1.0, 0.3333, 0.1275], ["Ga", 0.1667, 0.6667, 0.1702], ["Ga", 0.3333, 1.0, 0.1702], ["Ga", 0.1667, 0.1667, 0.1702], ["Ga", 0.3333, 0.5, 0.1702], ["Ga", 0.5, 0.8333, 0.1702], ["Ga", 0.5, 0.3333, 0.1702], ["Ga", 0.6667, 0.6667, 0.1702], ["Ga", 0.8333, 1.0, 0.1702], ["Ga", 0.6667, 0.1667, 0.1702], ["Ga", 0.8333, 0.5, 0.1702], ["Ga", 0.0, 0.8333, 0.1702], ["Ga", 1.0, 0.3333, 0.1702], ["N", 0.0, 0.5, 0.1842], ["N", 0.1667, 0.8333, 0.1842], ["N", 0.0, 0.0, 0.1842], ["N", 0.1667, 0.3333, 0.1842], ["N", 0.3333, 0.6667, 0.1842], ["N", 0.3333, 0.1667, 0.1842], ["N", 0.5, 0.5, 0.1842], ["N", 0.6667, 0.8333, 0.1842], ["N", 0.5, 0.0, 0.1842], ["N", 0.6667, 0.3333, 0.1842], ["N", 0.8333, 0.6667, 0.1842], ["N", 0.8333, 0.1667, 0.1842], ["Ga", 0.0, 0.5, 0.227], ["Ga", 0.1667, 0.8333, 0.227], ["Ga", 0.0, 0.0, 0.227], ["Ga", 0.1667, 0.3333, 0.227], ["Ga", 0.3333, 0.6667, 0.227], ["Ga", 0.3333, 0.1667, 0.227], ["Ga", 0.5, 0.5, 0.227], ["Ga", 0.6667, 0.8333, 0.227], ["Ga", 0.5, 0.0, 0.227], ["Ga", 0.6667, 0.3333, 0.227], ["Ga", 0.8333, 0.6667, 0.227], ["Ga", 0.8333, 0.1667, 0.227], ["N", 0.1667, 0.6667, 0.241], ["N", 0.3333, 1.0, 0.241], ["N", 0.1667, 0.1667, 0.241], ["N", 0.3333, 0.5, 0.241], ["N", 0.5, 0.8333, 0.241], ["N", 0.5, 0.3333, 0.241], ["N", 0.6667, 0.6667, 0.241], ["N", 0.8333, 1.0, 0.241], ["N", 0.6667, 0.1667, 0.241], ["N", 0.8333, 0.5, 0.241], ["N", 0.0, 0.8333, 0.241], ["N", 1.0, 0.3333, 0.241], ["H", 0.3333, 1.0, 0.2633], ["H", 0.1667, 0.1667, 0.2633], ["H", 0.3333, 0.5, 0.2633], ["H", 0.5, 0.8333, 0.2633], ["H", 0.6667, 0.6667, 0.2633], ["H", 0.6667, 0.1667, 0.2633], ["H", 0.8333, 0.5, 0.2633], ["H", 0.0, 0.8333, 0.2633], ["H", 1.0, 0.3333, 0.2633], ["Tm", 0.3241, 0.8538, 0.6771], ["O", 0.3185, 0.5646, 0.7933], ["O", 0.5072, 0.0059, 0.9574], ["O", 0.1106, 0.2948, 0.832], ["O", 0.8523, 0.1624, 0.6529], ["O", 0.5164, 0.8682, 0.8993], ["O", 0.9598, 0.4271, 0.8965], ["Tm", 0.7273, 0.3038, 0.8139], ["Tm", 0.6952, 0.1567, 0.676], ["Tm", 0.1932, 0.9182, 0.8722], ["La", 0.548, 0.5518, 0.808], ["O", 0.1566, 0.3199, 0.9591], ["Tm", 0.12, 0.1414, 0.6735], ["O", 0.9925, 0.742, 0.852], ["O", 0.2291, 0.2026, 0.7147], ["O", 0.3701, 0.0143, 0.9012], ["O", 0.8196, 0.6589, 0.6538], ["Tm", 0.7065, 0.3083, 0.7459], ["O", 0.5044, 0.4955, 0.7565], ["Tm", 0.0134, 0.1211, 0.9321], ["Tm", 0.5378, 0.0489, 0.8692], ["O", 0.1441, 0.2924, 0.77], ["O", 0.4863, 0.5009, 0.6551], ["O", 0.1946, 0.0687, 0.8412], ["La", 0.4131, 0.6473, 0.746], ["O", 0.9019, 0.0205, 0.8324], ["O", 0.3249, 0.6774, 0.9585], ["La", 0.0705, 0.9429, 0.7353], ["O", 0.6803, 0.332, 0.6574], ["O", 0.8508, 0.1696, 0.9561], ["O", 0.6847, 0.126, 0.7223], ["O", 0.274, 0.6194, 0.8616], ["O", 0.3099, 0.1574, 0.6547], ["O", 0.4554, 0.3093, 0.9039], ["O", 0.865, 0.2691, 0.7786], ["O", 0.4733, 0.8532, 0.7779], ["O", 0.7974, 0.484, 0.7741], ["Tm", 0.8362, 0.3416, 0.9365], ["Tm", 0.7263, 0.6157, 0.7422], ["La", 0.1751, 0.5089, 0.9252], ["O", 0.0524, 0.9519, 0.9016], ["O", 0.0036, 0.972, 0.9608], ["Tm", 0.8211, 0.8254, 0.6801], ["O", 0.6727, 0.1836, 0.9063], ["La", 0.9186, 0.2235, 0.8644], ["O", 0.9254, 0.0226, 0.7702], ["O", 0.6321, 0.7021, 0.7124], ["O", 0.7843, 0.7213, 0.7859], ["O", 0.1481, 0.2834, 0.9018], ["Tm", 0.0888, 0.1226, 0.8033], ["Tm", 0.123, 0.4652, 0.6781], ["O", 0.4387, 0.8219, 0.7075], ["Tm", 0.3487, 0.7432, 0.8175], ["Tm", 0.0193, 0.81, 0.9374], ["O", 0.5642, 0.7737, 0.8326], ["La", 0.7224, 0.9694, 0.7998], ["O", 0.7271, 0.503, 0.8299], ["O", 0.3092, 0.6725, 0.6535], ["O", 0.6959, 0.4459, 0.7136], ["O", 0.6678, 0.8432, 0.9595], ["Tm", 0.3359, 0.2789, 0.7572], ["O", 0.9498, 0.0187, 0.7054], ["O", 0.4112, 0.5543, 0.9154], ["La", 0.6548, 0.4464, 0.8768], ["O", 0.6571, 0.825, 0.6537], ["Tm", 0.4904, 0.1744, 0.9336], ["O", 0.3353, 0.1788, 0.9598], ["Tm", 0.4824, 0.6761, 0.8765], ["O", 0.3572, 0.9301, 0.84], ["O", 0.9392, 0.3897, 0.7055], ["O", 0.1184, 0.6429, 0.8104], ["Tm", 0.3345, 0.8407, 0.9314], ["O", 0.7083, 0.1154, 0.8372], ["La", 0.9493, 0.1979, 0.7376], ["O", 0.9885, 0.9596, 0.65], ["O", 0.1439, 0.7351, 0.9036], ["O", 0.1526, 0.3255, 0.6527], ["O", 0.6952, 0.6807, 0.8948], ["O", 0.492, 0.4985, 0.8566], ["Tm", 0.4827, 0.6683, 0.6781], ["O", 0.3726, 0.3034, 0.8063], ["Tm", 0.8633, 0.5355, 0.6833], ["Tm", 0.3454, 0.3539, 0.9367], ["O", 0.931, 0.4092, 0.8356], ["O", 0.007, 0.4968, 0.9595], ["O", 0.5425, 0.2319, 0.8477], ["O", 0.6662, 0.3287, 0.9588], ["O", 0.2271, 0.0569, 0.776], ["Tm", 0.3826, 0.1149, 0.8133], ["O", 0.1918, 0.8496, 0.9613], ["O", 0.0185, 0.5469, 0.6523], ["O", 0.8234, 0.6672, 0.9571], ["O", 0.5634, 0.171, 0.784], ["O", 0.5062, 0.4859, 0.9639], ["Tm", 0.6746, 0.9972, 0.9307], ["O", 0.8443, 0.0349, 0.9009], ["O", 0.2961, 0.5225, 0.7061], ["O", 0.4982, 0.0116, 0.6547], ["La", 0.4719, 0.325, 0.6877], ["Tm", 0.636, 0.6602, 0.9398], ["Tm", 0.0674, 0.5928, 0.862], ["O", 0.907, 0.7262, 0.7126], ["La", 0.8682, 0.8653, 0.8683], ["O", 0.4778, 0.2199, 0.7329], ["Tm", 0.9094, 0.6428, 0.8065], ["La", 0.2884, 0.2938, 0.8618], ["O", 0.2412, 0.9143, 0.7116], ["Tm", 0.0896, 0.4245, 0.8], ["La", 0.4422, 0.9969, 0.7432]]}, "structure_after_r2scan": {"lattice_angstrom": [[9.567, 5.524, 0.0], [-9.567, 5.524, 0.0], [0.0, 0.0, 45.768]], "sites_fractional": [["Ga", 0.9988, 0.5072, 0.6125], ["Ga", 0.1638, 0.8334, 0.6041], ["Ga", 0.9955, 0.9947, 0.6112], ["Ga", 0.1668, 0.3368, 0.612], ["Ga", 0.3315, 0.6697, 0.6124], ["Ga", 0.3299, 0.1673, 0.6147], ["Ga", 0.4994, 0.5021, 0.6151], ["Ga", 0.666, 0.8349, 0.6135], ["Ga", 0.5074, 0.0069, 0.6145], ["Ga", 0.6693, 0.336, 0.6155], ["Ga", 0.8278, 0.6656, 0.6135], ["Ga", 0.8414, 0.1686, 0.6134], ["N", 0.1672, 0.6685, 0.5971], ["N", 0.335, 0.0018, 0.6], ["N", 0.1643, 0.1665, 0.599], ["N", 0.3344, 0.5039, 0.5991], ["N", 0.4992, 0.8375, 0.5995], ["N", 0.4999, 0.3332, 0.6009], ["N", 0.6634, 0.667, 0.5989], ["N", 0.8318, 0.9992, 0.5982], ["N", 0.6716, 0.171, 0.6], ["N", 0.8302, 0.5008, 0.599], ["N", 0.9956, 0.8286, 0.5972], ["N", 0.0017, 0.3406, 0.5988], ["Ga", 0.1668, 0.6647, 0.5548], ["Ga", 0.3364, 0.0028, 0.556], ["Ga", 0.1667, 0.167, 0.5565], ["Ga", 0.3342, 0.5004, 0.5566], ["Ga", 0.5005, 0.8342, 0.5568], ["Ga", 0.5009, 0.3343, 0.5576], ["Ga", 0.6657, 0.6665, 0.5568], ["Ga", 0.8323, 0.9998, 0.5562], ["Ga", 0.668, 0.1681, 0.5572], ["Ga", 0.8322, 0.4997, 0.5567], ["Ga", 0.9969, 0.8322, 0.5548], ["Ga", 1.0, 0.334, 0.5565], ["N", 0.0, 0.5, 0.5423], ["N", 0.1667, 0.8333, 0.5423], ["N", 0.0, 0.0, 0.5423], ["N", 0.1667, 0.3333, 0.5423], ["N", 0.3333, 0.6667, 0.5423], ["N", 0.3333, 0.1667, 0.5423], ["N", 0.5, 0.5, 0.5423], ["N", 0.6667, 0.8333, 0.5423], ["N", 0.5, 0.0, 0.5423], ["N", 0.6667, 0.3333, 0.5423], ["N", 0.8333, 0.6667, 0.5423], ["N", 0.8333, 0.1667, 0.5423], ["Ga", 0.0, 0.5, 0.4995], ["Ga", 0.1667, 0.8333, 0.4995], ["Ga", 0.0, 0.0, 0.4995], ["Ga", 0.1667, 0.3333, 0.4995], ["Ga", 0.3333, 0.6667, 0.4995], ["Ga", 0.3333, 0.1667, 0.4995], ["Ga", 0.5, 0.5, 0.4995], ["Ga", 0.6667, 0.8333, 0.4995], ["Ga", 0.5, 0.0, 0.4995], ["Ga", 0.6667, 0.3333, 0.4995], ["Ga", 0.8333, 0.6667, 0.4995], ["Ga", 0.8333, 0.1667, 0.4995], ["N", 0.1667, 0.6667, 0.4856], ["N", 0.3333, 1.0, 0.4856], ["N", 0.1667, 0.1667, 0.4856], ["N", 0.3333, 0.5, 0.4856], ["N", 0.5, 0.8333, 0.4856], ["N", 0.5, 0.3333, 0.4856], ["N", 0.6667, 0.6667, 0.4856], ["N", 0.8333, 1.0, 0.4856], ["N", 0.6667, 0.1667, 0.4856], ["N", 0.8333, 0.5, 0.4856], ["N", 0.0, 0.8333, 0.4856], ["N", 1.0, 0.3333, 0.4856], ["Ga", 0.1667, 0.6667, 0.4428], ["Ga", 0.3333, 1.0, 0.4428], ["Ga", 0.1667, 0.1667, 0.4428], ["Ga", 0.3333, 0.5, 0.4428], ["Ga", 0.5, 0.8333, 0.4428], ["Ga", 0.5, 0.3333, 0.4428], ["Ga", 0.6667, 0.6667, 0.4428], ["Ga", 0.8333, 1.0, 0.4428], ["Ga", 0.6667, 0.1667, 0.4428], ["Ga", 0.8333, 0.5, 0.4428], ["Ga", 0.0, 0.8333, 0.4428], ["Ga", 1.0, 0.3333, 0.4428], ["N", 0.0, 0.5, 0.4288], ["N", 0.1667, 0.8333, 0.4288], ["N", 0.0, 0.0, 0.4288], ["N", 0.1667, 0.3333, 0.4288], ["N", 0.3333, 0.6667, 0.4288], ["N", 0.3333, 0.1667, 0.4288], ["N", 0.5, 0.5, 0.4288], ["N", 0.6667, 0.8333, 0.4288], ["N", 0.5, 0.0, 0.4288], ["N", 0.6667, 0.3333, 0.4288], ["N", 0.8333, 0.6667, 0.4288], ["N", 0.8333, 0.1667, 0.4288], ["Ga", 0.0, 0.5, 0.3861], ["Ga", 0.1667, 0.8333, 0.3861], ["Ga", 0.0, 0.0, 0.3861], ["Ga", 0.1667, 0.3333, 0.3861], ["Ga", 0.3333, 0.6667, 0.3861], ["Ga", 0.3333, 0.1667, 0.3861], ["Ga", 0.5, 0.5, 0.3861], ["Ga", 0.6667, 0.8333, 0.3861], ["Ga", 0.5, 0.0, 0.3861], ["Ga", 0.6667, 0.3333, 0.3861], ["Ga", 0.8333, 0.6667, 0.3861], ["Ga", 0.8333, 0.1667, 0.3861], ["N", 0.1667, 0.6667, 0.3721], ["N", 0.3333, 1.0, 0.3721], ["N", 0.1667, 0.1667, 0.3721], ["N", 0.3333, 0.5, 0.3721], ["N", 0.5, 0.8333, 0.3721], ["N", 0.5, 0.3333, 0.3721], ["N", 0.6667, 0.6667, 0.3721], ["N", 0.8333, 1.0, 0.3721], ["N", 0.6667, 0.1667, 0.3721], ["N", 0.8333, 0.5, 0.3721], ["N", 0.0, 0.8333, 0.3721], ["N", 1.0, 0.3333, 0.3721], ["H", 0.3333, 1.0, 0.3498], ["H", 0.1667, 0.1667, 0.3498], ["H", 0.3333, 0.5, 0.3498], ["H", 0.5, 0.8333, 0.3498], ["H", 0.6667, 0.6667, 0.3498], ["H", 0.6667, 0.1667, 0.3498], ["H", 0.8333, 0.5, 0.3498], ["H", 0.0, 0.8333, 0.3498], ["H", 1.0, 0.3333, 0.3498], ["Ga", 0.0031, 0.5023, 0.9999], ["Ga", 0.1721, 0.8342, 0.0014], ["Ga", 0.0013, 0.9935, 0.0008], ["Ga", 0.1646, 0.3305, 0.0], ["Ga", 0.333, 0.6667, 0.9988], ["Ga", 0.3323, 0.1659, 0.0001], ["Ga", 0.4998, 0.4967, 0.0037], ["Ga", 0.6676, 0.8356, 0.0007], ["Ga", 0.5014, 0.0, 0.9992], ["Ga", 0.6658, 0.3335, 0.9998], ["Ga", 0.8317, 0.6637, 0.9988], ["Ga", 0.8382, 0.1668, 0.9991], ["N", 0.1683, 0.666, 0.0146], ["N", 0.3379, 0.0026, 0.0142], ["N", 0.1655, 0.1644, 0.0142], ["N", 0.3311, 0.4991, 0.014], ["N", 0.4997, 0.8335, 0.0137], ["N", 0.5003, 0.3293, 0.0153], ["N", 0.6687, 0.6688, 0.0142], ["N", 0.8363, 0.0009, 0.0137], ["N", 0.6701, 0.166, 0.0129], ["N", 0.8333, 0.4993, 0.0135], ["N", 0.0002, 0.8271, 0.0143], ["N", 0.0001, 0.3331, 0.0139], ["Ga", 0.1669, 0.6664, 0.0567], ["Ga", 0.3344, 0.0008, 0.0567], ["Ga", 0.1668, 0.1666, 0.0567], ["Ga", 0.3321, 0.5002, 0.0566], ["Ga", 0.4994, 0.8333, 0.0564], ["Ga", 0.5001, 0.3319, 0.0573], ["Ga", 0.668, 0.6677, 0.0568], ["Ga", 0.8339, 0.0007, 0.0565], ["Ga", 0.6672, 0.1665, 0.056], ["Ga", 0.8334, 0.5003, 0.0562], ["Ga", 0.9997, 0.8319, 0.0567], ["Ga", 0.9999, 0.3333, 0.0565], ["N", 0.0, 0.5, 0.0707], ["N", 0.1667, 0.8333, 0.0707], ["N", 0.0, 0.0, 0.0707], ["N", 0.1667, 0.3333, 0.0707], ["N", 0.3333, 0.6667, 0.0707], ["N", 0.3333, 0.1667, 0.0707], ["N", 0.5, 0.5, 0.0707], ["N", 0.6667, 0.8333, 0.0707], ["N", 0.5, 0.0, 0.0707], ["N", 0.6667, 0.3333, 0.0707], ["N", 0.8333, 0.6667, 0.0707], ["N", 0.8333, 0.1667, 0.0707], ["Ga", 0.0, 0.5, 0.1135], ["Ga", 0.1667, 0.8333, 0.1135], ["Ga", 0.0, 0.0, 0.1135], ["Ga", 0.1667, 0.3333, 0.1135], ["Ga", 0.3333, 0.6667, 0.1135], ["Ga", 0.3333, 0.1667, 0.1135], ["Ga", 0.5, 0.5, 0.1135], ["Ga", 0.6667, 0.8333, 0.1135], ["Ga", 0.5, 0.0, 0.1135], ["Ga", 0.6667, 0.3333, 0.1135], ["Ga", 0.8333, 0.6667, 0.1135], ["Ga", 0.8333, 0.1667, 0.1135], ["N", 0.1667, 0.6667, 0.1275], ["N", 0.3333, 1.0, 0.1275], ["N", 0.1667, 0.1667, 0.1275], ["N", 0.3333, 0.5, 0.1275], ["N", 0.5, 0.8333, 0.1275], ["N", 0.5, 0.3333, 0.1275], ["N", 0.6667, 0.6667, 0.1275], ["N", 0.8333, 1.0, 0.1275], ["N", 0.6667, 0.1667, 0.1275], ["N", 0.8333, 0.5, 0.1275], ["N", 0.0, 0.8333, 0.1275], ["N", 1.0, 0.3333, 0.1275], ["Ga", 0.1667, 0.6667, 0.1702], ["Ga", 0.3333, 1.0, 0.1702], ["Ga", 0.1667, 0.1667, 0.1702], ["Ga", 0.3333, 0.5, 0.1702], ["Ga", 0.5, 0.8333, 0.1702], ["Ga", 0.5, 0.3333, 0.1702], ["Ga", 0.6667, 0.6667, 0.1702], ["Ga", 0.8333, 1.0, 0.1702], ["Ga", 0.6667, 0.1667, 0.1702], ["Ga", 0.8333, 0.5, 0.1702], ["Ga", 0.0, 0.8333, 0.1702], ["Ga", 1.0, 0.3333, 0.1702], ["N", 0.0, 0.5, 0.1842], ["N", 0.1667, 0.8333, 0.1842], ["N", 0.0, 0.0, 0.1842], ["N", 0.1667, 0.3333, 0.1842], ["N", 0.3333, 0.6667, 0.1842], ["N", 0.3333, 0.1667, 0.1842], ["N", 0.5, 0.5, 0.1842], ["N", 0.6667, 0.8333, 0.1842], ["N", 0.5, 0.0, 0.1842], ["N", 0.6667, 0.3333, 0.1842], ["N", 0.8333, 0.6667, 0.1842], ["N", 0.8333, 0.1667, 0.1842], ["Ga", 0.0, 0.5, 0.227], ["Ga", 0.1667, 0.8333, 0.227], ["Ga", 0.0, 0.0, 0.227], ["Ga", 0.1667, 0.3333, 0.227], ["Ga", 0.3333, 0.6667, 0.227], ["Ga", 0.3333, 0.1667, 0.227], ["Ga", 0.5, 0.5, 0.227], ["Ga", 0.6667, 0.8333, 0.227], ["Ga", 0.5, 0.0, 0.227], ["Ga", 0.6667, 0.3333, 0.227], ["Ga", 0.8333, 0.6667, 0.227], ["Ga", 0.8333, 0.1667, 0.227], ["N", 0.1667, 0.6667, 0.241], ["N", 0.3333, 1.0, 0.241], ["N", 0.1667, 0.1667, 0.241], ["N", 0.3333, 0.5, 0.241], ["N", 0.5, 0.8333, 0.241], ["N", 0.5, 0.3333, 0.241], ["N", 0.6667, 0.6667, 0.241], ["N", 0.8333, 1.0, 0.241], ["N", 0.6667, 0.1667, 0.241], ["N", 0.8333, 0.5, 0.241], ["N", 0.0, 0.8333, 0.241], ["N", 1.0, 0.3333, 0.241], ["H", 0.3333, 1.0, 0.2633], ["H", 0.1667, 0.1667, 0.2633], ["H", 0.3333, 0.5, 0.2633], ["H", 0.5, 0.8333, 0.2633], ["H", 0.6667, 0.6667, 0.2633], ["H", 0.6667, 0.1667, 0.2633], ["H", 0.8333, 0.5, 0.2633], ["H", 0.0, 0.8333, 0.2633], ["H", 1.0, 0.3333, 0.2633], ["Tm", 0.333, 0.8667, 0.6753], ["O", 0.3179, 0.5639, 0.7928], ["O", 0.5059, 0.0035, 0.9577], ["O", 0.1127, 0.2921, 0.8319], ["O", 0.8665, 0.1691, 0.6527], ["O", 0.5175, 0.8668, 0.8995], ["O", 0.9606, 0.4251, 0.8965], ["Tm", 0.7301, 0.2998, 0.8142], ["Tm", 0.7201, 0.1798, 0.6775], ["Tm", 0.1936, 0.9158, 0.8721], ["La", 0.5397, 0.5458, 0.8077], ["O", 0.1564, 0.3179, 0.9593], ["Tm", 0.1202, 0.1463, 0.6727], ["O", 0.9887, 0.7389, 0.8528], ["O", 0.2317, 0.2054, 0.7139], ["O", 0.3702, 0.0114, 0.9011], ["O", 0.8172, 0.6641, 0.6529], ["Tm", 0.7118, 0.3151, 0.7456], ["O", 0.5031, 0.496, 0.7556], ["Tm", 0.0179, 0.1165, 0.9317], ["Tm", 0.5395, 0.0459, 0.8689], ["O", 0.1439, 0.29, 0.7698], ["O", 0.4857, 0.5012, 0.6551], ["O", 0.195, 0.0649, 0.8409], ["La", 0.4101, 0.647, 0.7456], ["O", 0.9045, 0.0171, 0.8324], ["O", 0.3234, 0.6742, 0.959], ["La", 0.0788, 0.9458, 0.7336], ["O", 0.6866, 0.342, 0.6566], ["O", 0.8508, 0.1677, 0.9567], ["O", 0.6921, 0.1273, 0.7237], ["O", 0.2735, 0.6203, 0.8617], ["O", 0.3091, 0.1541, 0.6544], ["O", 0.4614, 0.3123, 0.9042], ["O", 0.8728, 0.2842, 0.7777], ["O", 0.4729, 0.8523, 0.7778], ["O", 0.8051, 0.5009, 0.7717], ["Tm", 0.8348, 0.3383, 0.9365], ["Tm", 0.7259, 0.6207, 0.7422], ["La", 0.1732, 0.5056, 0.9253], ["O", 0.0568, 0.9556, 0.9024], ["O", 0.0024, 0.9674, 0.9613], ["Tm", 0.8198, 0.8293, 0.6801], ["O", 0.6717, 0.18, 0.9066], ["La", 0.9219, 0.2203, 0.8641], ["O", 0.9248, 0.0195, 0.7703], ["O", 0.6301, 0.7065, 0.7121], ["O", 0.7715, 0.7236, 0.7875], ["O", 0.1534, 0.2838, 0.9019], ["Tm", 0.0908, 0.1196, 0.8032], ["Tm", 0.1179, 0.4676, 0.6767], ["O", 0.4418, 0.8267, 0.706], ["Tm", 0.3466, 0.7427, 0.8171], ["Tm", 0.0185, 0.8049, 0.9372], ["O", 0.5605, 0.7689, 0.8324], ["La", 0.7208, 0.9523, 0.7999], ["O", 0.7287, 0.4989, 0.8288], ["O", 0.3095, 0.6779, 0.6527], ["O", 0.6953, 0.451, 0.7132], ["O", 0.6671, 0.842, 0.96], ["Tm", 0.3379, 0.278, 0.7566], ["O", 0.9518, 0.0214, 0.705], ["O", 0.414, 0.5568, 0.9158], ["La", 0.6585, 0.4475, 0.876], ["O", 0.6547, 0.8258, 0.6532], ["Tm", 0.4898, 0.1723, 0.9333], ["O", 0.3359, 0.179, 0.96], ["Tm", 0.4818, 0.675, 0.8762], ["O", 0.3572, 0.9284, 0.8402], ["O", 0.9192, 0.3772, 0.7012], ["O", 0.1163, 0.642, 0.8108], ["Tm", 0.3349, 0.8377, 0.9311], ["O", 0.7102, 0.1112, 0.8369], ["La", 0.9484, 0.1931, 0.7384], ["O", 0.9913, 0.9609, 0.6499], ["O", 0.1418, 0.733, 0.904], ["O", 0.1623, 0.3358, 0.6521], ["O", 0.6985, 0.6802, 0.8947], ["O", 0.4928, 0.497, 0.8567], ["Tm", 0.4804, 0.6709, 0.6778], ["O", 0.3696, 0.2979, 0.806], ["Tm", 0.8589, 0.5408, 0.682], ["Tm", 0.3468, 0.3548, 0.9365], ["O", 0.933, 0.4041, 0.8357], ["O", 0.0055, 0.4962, 0.9597], ["O", 0.544, 0.2284, 0.8473], ["O", 0.6656, 0.3251, 0.9593], ["O", 0.2285, 0.0533, 0.7754], ["Tm", 0.3841, 0.1106, 0.8126], ["O", 0.191, 0.8469, 0.9615], ["O", 0.0191, 0.556, 0.6513], ["O", 0.8224, 0.6654, 0.9577], ["O", 0.567, 0.1761, 0.7834], ["O", 0.5066, 0.4864, 0.9644], ["Tm", 0.6761, 0.9965, 0.9308], ["O", 0.8462, 0.0335, 0.9014], ["O", 0.2858, 0.5292, 0.7061], ["O", 0.5155, 0.0288, 0.6551], ["La", 0.4744, 0.3235, 0.6871], ["Tm", 0.6335, 0.6592, 0.9395], ["Tm", 0.065, 0.5898, 0.8617], ["O", 0.9052, 0.73, 0.7117], ["La", 0.8706, 0.8657, 0.8689], ["O", 0.4822, 0.2211, 0.732], ["Tm", 0.9065, 0.6477, 0.806], ["La", 0.2913, 0.2897, 0.8617], ["O", 0.2487, 0.9192, 0.7108], ["Tm", 0.0891, 0.4219, 0.7998], ["La", 0.4517, 0.9984, 0.7422]]}, "definitions": "The barrier for holes is the channel's valence edge less the insulator's, and that for electrons is the insulator's conduction edge less the channel's. By our own rule, the glass's valence edge passes over one filled level for every 20 anions, which in oxides usually puts it 0.2 to 0.7 eV under the highest, and with nitrogen can put it further. Its conduction edge passes over up to as many empty levels that are spread over fewer than ten atoms.", "run_times": ["r²SCAN and HSE06 on the channel's crystal in our DFT code (4 atoms): 11 s on 16 vCPUs (Intel Xeon).", "melt, quench and vibrations of the glass with PET-MAD, 6 runs (100 atoms): 1,461 to 2,116 s each on 4 vCPUs (AMD EPYC).", "r²SCAN relaxation of the glass in our DFT code, 6 runs (100 atoms): 151 to 669 s each on 16 vCPUs (AMD EPYC, Intel Xeon).", "levels of the glass in our DFT code, once with HSE06 and twice with dielectric-dependent PBE0, 6 runs (100 atoms): 406 to 1,435 s each on 16 vCPUs (Intel Xeon).", "melt and quench of the insulator on the channel with PET-MAD, 10 runs (277 atoms): 900 to 4,886 s each on 16 vCPUs (AMD EPYC).", "r²SCAN relaxation of the stack in our DFT code, 10 runs (367 atoms): 491 to 1,973 s each on 16 vCPUs (AMD EPYC, Intel Xeon)."]}